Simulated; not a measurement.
{"formula": "GeTe", "space_group": "R3m", "property": "a dopant's or impurity's charge states, levels and formation energy", "of": {"defect": "Br on Te's site"}, "series": ["Guests on Te's site in GeTe (R3m)", "Br on Te's site in different crystals"], "results": {"r²SCAN+rVV10": {"method": {"name": "r²SCAN+rVV10 supercell at one k-point, searched from several starting structures in PBEsol, corrected for its size, and set against HSE06's band edges, with the energies of the states that are stable or nearly so from a larger supercell of 100 atoms at four k-points", "program": "VASP 6.6.1 for the supercells and the alignment of the band edges, and our DFT code for the host's permittivities, gap in HSE06 and competing phases, with our own scripts for the search, the relaxations and the size correction", "known_error": "As it's run here, 16 levels of single donors were 0.12 eV from measured ones on average, or 39% of their mean depth. It gave no value for 4 more, which may be the harder ones. For impurities of all sorts it missed our pass mark in Ge, since it lacked over a fifth of the levels and it often mistook the change from one guest to another: 29 levels were 24% of the gap off on average, and mostly too high. The tests of the method as it's run here weren't blind: the calculation, and our rules for which values count, were refined after results on those cases had been seen, though nothing was fitted to them. With earlier builds and no larger supercell, a blind test missed our pass mark on 20 donors, whose depths were 0.15 eV from measured ones on average (75% of the mean depth). Formation energies were checked only for 8 interstitial 3d metals in Si, and were 0.43 eV (16%) from measured ones on average, and mostly too low.", "formation_energies": "They are VASP's, all raised by 0.01 eV, which is our DFT code's difference from it on single points at a charge of +1, each with its own elements. That is because VASP's PAW files here are lighter."}, "values": {"host_band_gap_in_HSE06_eV": 0.72, "stable_charges": [1, 0], "transition_levels": [{"charges": "+1/0", "rests_on": "a hydrogen-like model with r²SCAN's band mass", "above_valence_band_eV": 0.72, "below_conduction_band_eV": 0.0, "kind": "shallow donor"}], "formation_energy_with_fermi_level_at_valence_band_top_eV": {"+1": 0.87, "0": 1.58, "-1": 2.52}, "formation_energy_with_fermi_level_in_mid_gap_eV": 1.23, "growth_for_these_energies": {"favours_the_defect": "most", "chemical_potentials_from_elements_at_0_K_eV": {"Br": -1.08, "Te": -0.08}, "in_equilibrium_with": ["Br₂ gas at 1000 K and 1 bar", "elemental Ge"]}}, "bader_charges": {"method": "Bader's partition of r²SCAN+rVV10's density in our DFT code, on VASP's structures and spins, in units of e. They are usually much smaller than formal charges.", "by_the_cell's_charge": {"+1": {"guest": -0.52, "atom_that_it_replaces": -0.39, "nearest_neighbours": [{"element": "Ge", "count": 6, "mean_charge": 0.47, "in_the_perfect_crystal": 0.39}]}}}, "second_code": {"method": "Our DFT code repeated the stable states in r²SCAN+rVV10 as single points on VASP's structures and spins, with its own PAW files and its own energies of the elements. It then searched each for a lower electronic state, with the spin free and the atoms held. The structures, the band edges, any change in a larger supercell and any hydrogen-like estimate are taken from the first calculation, so those aren't checked.", "formation_energy_from_the_elements_in_mid_gap": {"VASP_eV": 0.21, "dft_eV": 0.23, "difference_as_percent": 7.0}, "search_by_charge": {"+1": "It found no state more than 0.05 eV lower."}}}, "HSE06": {"method": {"name": "HSE06 supercell at one k-point, with the atoms relaxed from where r²SCAN+rVV10 left them after a search in PBEsol, and corrected for its size, with r²SCAN+rVV10's changes of energy in a larger supercell of 100 atoms at four k-points", "program": "Our DFT code, after the semilocal runs in VASP 6.6.1, with our own scripts for the search, the relaxations and the size correction", "known_error": "As it's run here, 19 levels of single donors were 0.10 eV from measured ones on average, or 32% of their mean depth. It gave no value for 1 more, which may be the harder ones. For impurities of all sorts it missed our pass mark in Ge, since it lacked over a fifth of the levels and it often mistook the change from one guest to another: 30 levels were 24% of the gap off on average, and mostly too high. The tests of the method as it's run here weren't blind: the calculation, and our rules for which values count, were refined after results on those cases had been seen, though nothing was fitted to them. With an earlier build of VASP, no larger supercell and the atoms held, a blind test missed our pass mark on 20 donors, whose depths were 0.13 eV from measured ones on average (59% of the mean depth)."}, "values": {"host_band_gap_eV": 0.72, "stable_charges": [1, 0], "transition_levels": [{"charges": "+1/0", "rests_on": "a hydrogen-like model with r²SCAN's band mass", "above_valence_band_eV": 0.72, "below_conduction_band_eV": 0.0, "kind": "shallow donor"}]}, "second_code": {"method": "For a random sample, VASP repeated this study in HSE06 with its own PAW files, from the same structures of r²SCAN's, which it relaxed. It shares the host's gap, the step from the supercell's k-point to the valence-band top, the permittivity and r²SCAN's changes in a larger supercell. It tried only the spins that r²SCAN had, and made no search for a lower state.", "formation_energy_from_the_elements_in_mid_gap": {"dft_eV": 0.27, "VASP_eV": 0.26, "difference_as_percent": -2.6}, "result": "Neither code has a settled deep level."}}, "DD-RSH-CAM": {"method": {"name": "DD-RSH-CAM supercell at one k-point, with the atoms relaxed from where r²SCAN+rVV10 left them after a search in PBEsol, and corrected for its size, with r²SCAN+rVV10's changes of energy in a larger supercell of 100 atoms at four k-points", "program": "Our DFT code, after the semilocal runs in VASP 6.6.1, with our own scripts for the search, the relaxations and the size correction", "known_error": "As it's run here, 20 levels of single donors were 0.15 eV from measured ones on average, or 50% of their mean depth, and mostly too deep. For impurities of all sorts it missed our pass mark in Ge, since it lacked over a fifth of the levels and it often mistook the change from one guest to another: 30 levels were 23% of the gap off on average, and mostly too high. The tests of the method as it's run here weren't blind: the calculation, and our rules for which values count, were refined after results on those cases had been seen, though nothing was fitted to them. With an earlier build of VASP, no larger supercell and the atoms held, a blind test missed our pass mark on 17 donors, whose depths were 0.19 eV from measured ones on average (79% of the mean depth)."}, "values": {"host_band_gap_eV": 0.54, "stable_charges": [1, 0], "transition_levels": [{"charges": "+1/0", "rests_on": "a hydrogen-like model with r²SCAN's band mass", "above_valence_band_eV": 0.54, "below_conduction_band_eV": 0.0, "kind": "shallow donor"}]}, "second_code": {"method": "For a random sample, VASP repeated this study in DD-RSH-CAM with its own PAW files, from the same structures of r²SCAN's, which it relaxed. It shares the host's gap, the step from the supercell's k-point to the valence-band top, the permittivity and r²SCAN's changes in a larger supercell. It tried only the spins that r²SCAN had, and made no search for a lower state.", "result": "Neither code has a settled deep level."}}}, "agreement": "The functionals r²SCAN+rVV10, HSE06 and DD-RSH-CAM agree that this defect can turn positive (a donor level), and that it is stable at a charge of +1 and 0. A level counts here however deep it is, and needn't dope the crystal. The one level that can be compared is (+1/0): r²SCAN+rVV10, HSE06 and DD-RSH-CAM make it shallow by the same hydrogen-like model, and differ by under 1% of the gap. These results aren't independent: the hybrids start from r²SCAN+rVV10's structures and spins, or from each other's, and try no other charge, and r²SCAN+rVV10 takes HSE06's band edges.", "formation_energy_from_the_elements_in_mid_gap": {"about": "The guest comes from its element at 0 K, and any atom that it replaces returns to its own, so no compound limits their chemical potentials. The Fermi level is in the middle of HSE06's gap, and each method has its own lowest charge there. The elements have r²SCAN's structures and magnetic orders in each method, but for weak moments and moves worth under 0.05 eV, and any change that r²SCAN found in a larger supercell is added in each. Unless it's noted otherwise, the r²SCAN and rev-vdW-DF2 values are VASP's, shifted by our DFT code's difference from it on single points in r²SCAN. The HSE06 value comes from the same code and supercells as its levels, with no dispersion forces. The rev-vdW-DF2 value comes from single points in VASP on r²SCAN's structures and spins, at each charge within 0.5 eV of the lowest in r²SCAN. HSE06's and rev-vdW-DF2's formation energies haven't been checked against measurements.", "r²SCAN+rVV10": {"program": "VASP, shifted towards our DFT code", "charge": 1, "energy_eV": 0.23}, "HSE06": {"program": "our DFT code", "charge": 1, "energy_eV": 0.27, "by_charge_with_fermi_level_at_valence_band_top_eV": {"+1": -0.1}}, "rev-vdW-DF2": {"program": "VASP, shifted towards our DFT code", "charge": 1, "energy_eV": 0.13}, "agreement": {"on_the_sign": "they agree", "spread_eV": 0.14, "spread_as_percent_of_the_mean_size": 67}}, "explaining_quantities": {"about": "These are for the first supercell, and the charges that came out stable, except those whose energy is only an estimate. Each functional relaxes from the last one's structure, and stops once it's predicted to gain under 8 meV more (16 in r²SCAN, after its first step), so distances may be a few hundredths of an Å off its own minimum, or still the last one's. One k-point can split bonds that should be equal, by as much as 6% for a soft centre in a narrow gap, and so a splitting of that size doesn't show a real distortion. A guest's move off its site may be false too. Orbitals are Kohn–Sham ones at the supercell's one k-point, which misses the band edges, and count from that functional's own valence-band top with no correction for the cell's charge, so they aren't transition levels. The nearest atoms needn't all be bonded.", "host_band_edges_on_r²SCAN+rVV10's_structure_with_the_mean_potentials_aligned": {"r²SCAN+rVV10": {"valence_band_top_eV": 0.0, "conduction_band_bottom_eV": 0.52}, "HSE06": {"valence_band_top_eV": -0.11, "conduction_band_bottom_eV": 0.61}}, "host_static_permittivity_in_r²SCAN_principal_values": [39.2, 105.8, 105.8], "r²SCAN+rVV10": {"moments_and_shares": "within VASP's atomic spheres", "nearest_atoms_of_the_replaced_atom_Å": {"Ge": [2.8, 2.86, 2.86, 3.17, 3.18, 3.23]}, "by_charge": {"+1": {"no_atom_moved_in_this_functional": true, "nearest_atoms_Å": {"Ge": [2.91, 2.94, 2.95, 3.33, 3.34, 3.4]}, "guest_off_its_site_Å": 0.18, "largest_move_of_a_host_atom_Å": 0.23, "the_cell's_moment_μB": 0, "highest_filled_orbital": {"eV": -0.44, "percent_on_the_guest": 1}, "lowest_empty_orbital": {"eV": 0.75, "percent_on_the_guest": 3}}}}, "HSE06": {"moments_and_shares": "Hirshfeld's and Voronoi's, in our DFT code", "nearest_atoms_of_the_replaced_atom_Å": {"Ge": [2.8, 2.86, 2.86, 3.18, 3.18, 3.23]}, "by_charge": {"+1": {"nearest_atoms_Å": {"Ge": [2.92, 2.94, 2.95, 3.36, 3.36, 3.4]}, "guest_off_its_site_Å": 0.2, "largest_move_of_a_host_atom_Å": 0.24, "the_cell's_moment_μB": 0, "highest_filled_orbital": {"eV": -0.51, "percent_on_the_guest": 1}, "lowest_empty_orbital": {"eV": 1.01, "percent_on_the_guest": 3}}}}, "DD-RSH-CAM": {"moments_and_shares": "Hirshfeld's and Voronoi's, in our DFT code", "nearest_atoms_of_the_replaced_atom_Å": {"Ge": [2.81, 2.87, 2.87, 3.17, 3.17, 3.22]}, "by_charge": {"+1": {"no_atom_moved_in_this_functional": true, "nearest_atoms_Å": {"Ge": [2.91, 2.95, 2.96, 3.33, 3.33, 3.38]}, "guest_off_its_site_Å": 0.18, "largest_move_of_a_host_atom_Å": 0.23, "the_cell's_moment_μB": 0, "highest_filled_orbital": {"eV": -0.5, "percent_on_the_guest": 1}, "lowest_empty_orbital": {"eV": 0.8, "percent_on_the_guest": 3}}}}}, "structure": {"host": {"relaxed_in": "r²SCAN+rVV10", "relaxed_by": "our DFT code", "cell": {"a": 4.171, "c": 10.808}, "sites": [["Ge", "3a", 0, 0, 0], ["Te", "3a", 0, 0, 0.4678]], "starting_structure": "a calculated one from the Materials Project"}, "defect_in_r²SCAN+rVV10": {"supercell_vectors_Å": [[0.0, 0.0, -10.808], [10.428, 6.021, -3.603], [0.0, -12.042, -3.603]], "the_16_nearest_atoms_from_the_guest_by_charge_Å": {"+1": [["Ge", 2.16, 1.25, -1.48], ["Ge", -0.07, -2.56, -1.45], ["Ge", -2.26, 1.23, -1.45], ["Ge", 2.04, -1.27, 2.31], ["Ge", -0.08, 2.41, 2.31], ["Ge", -2.17, -1.25, 2.29], ["Te", 2.07, 3.58, 0.15], ["Te", 4.14, 0.0, 0.15], ["Te", 2.05, -3.64, 0.16], ["Te", 2.05, -1.23, -3.43], ["Te", -0.04, 2.4, -3.43], ["Te", -2.13, 3.6, 0.16], ["Te", -2.1, -3.63, 0.15], ["Te", -4.2, 0.0, 0.15], ["Te", -2.13, -1.23, -3.42], ["Te", 2.05, 1.18, 3.81]]}}}, "notes": {"on all the methods": ["Charges from +1 to −1 were calculated, in a supercell of 50 atoms whose images lie 10.8 Å apart. There, at one mean-value k-point, away from Γ, VASP relaxed 36 defect structures with PBEsol, and then, with r²SCAN+rVV10, the best at each charge that the defect held. A relaxation stops, often at its first step in the second functional, once it is predicted to gain under 4 meV more in the first or 8 meV in the second (16 after its first step), and that gain is counted. One that runs out of steps may have up to 50 meV left. The size correction (after Kumagai and Oba) uses a static permittivity of 39 to 106 by axis. Of the structures in PBEsol, 20 began from random distortions, at charges of +1, 0 and −1. Where PBEsol left other forms near the best there, the lowest few were relaxed in r²SCAN+rVV10 too. That stage, with its finds carried to nearby charges, lowered the first supercell's own state by 0.14 eV at −1.", "Only the nearest neighbours are listed, so longer bonds may be left out.", "Every value leaves out spin–orbit coupling, which in r²SCAN+rVV10 narrows the host's gap by 0.10 eV (20%).", "The host was relaxed with its symmetry kept. On a coarser k-mesh that both codes took, VASP's gap with the supercell's PAW files differs from our DFT code's in HSE06 by −0.020 eV (−2.7%), and in DD-RSH-CAM by +0.030 eV (+5.5%).", "DD-RSH-CAM's share of exact exchange comes from the electronic permittivity in r²SCAN, and wasn't made self-consistent. Fitted to the screening in the random-phase approximation on r²SCAN's bands, its inverse range is 1.21 Å⁻¹.", "The search can still miss a lower structure. In 91 settled defects of a random sample, twelve further random starting structures at each charge that they held lowered the least energy at some Fermi level by over 0.1 eV in 11, in r²SCAN's first supercell. The median of those falls was 0.4 eV (17% of the gap), and the largest 1.9 eV. Counting unstable charges too, 27 of 424 states fell by over 0.1 eV. This record's values include no such further random structures.", "At a charge of −1, the stage with random starts replaced the search's earlier state, for a gain of under 0.5 eV. That earlier state didn't go on to any larger supercell or hybrid, where it could be the lower. ", "To scale any error here, 0.1 eV is 14% of this crystal's gap in HSE06. The tests and other runs of ours that the methods' notes cite mostly used earlier builds of the programs."], "on r²SCAN+rVV10": ["Aligned by the mean electrostatic potential, HSE06's valence-band top lies 0.11 eV below r²SCAN+rVV10's, and its conduction-band bottom 0.09 eV above r²SCAN+rVV10's, whose gap is 0.52 eV with the supercell's settings. Unless it is said below, a deep level stays put while those edges move, so its depth changes by that edge's shift.", "With r²SCAN+rVV10, VASP also relaxed the states that are stable or nearly so in a larger supercell, of 100 atoms whose images lie 14.0 Å apart, and corrected them likewise. That changed their energies by −0.06 eV at +1, +0.02 eV at 0 and +0.01 eV at −1. In that cell they and the perfect crystal were last relaxed with four k-points in place of one, which by itself changed their energies by up to 0.11 eV, except that a state with a trapped or a widely spread carrier kept one, and takes that change from a state without it. One k-point had distorted the perfect crystal there, by 0.06 Å (root mean square), which the four undid. The first supercell keeps such a distortion, of 0.04 Å in r²SCAN+rVV10, so its structures are less sure. The results include those changes, while the structures are the first cell's. Any other charge takes the change of the nearest one that was repeated. Counting from the valence-band top, the first cell alone gave (+1/0) shallow, under 0.01 eV from the conduction-band bottom by a hydrogen-like model.", "The level (+1/0) is shallow: no deeper state of its electron was found by a search that began in PBEsol, and a hydrogen-like model with a calculated band mass of 0.19 free-electron masses binds it by under 0.01 eV. No negative state was found to be stable in the gap (though the crossing (+1/−1) lies only 0.11 eV inside the conduction band).", "At a charge of +1, it has 6 Ge at 2.91 to 3.40 Å, where Te had 6 Ge at 2.81 to 3.23 Å.", "At a charge of −1 it or the atoms near it can rearrange, but the best such structure that was found misses being stable by 0.22 eV where it comes nearest: it has 5 Ge at 2.73 to 3.34 Å, where Te had 6 Ge at 2.81 to 3.23 Å (of which 1 Ge is now 3.53 Å away), and lies 0.6 Å off the site, and one Ge atom has moved 0.9 Å towards the defect's site.", "Br₂ is taken as no richer than at 1000 K and 1 bar, and all else is at 0 K.", "The chemical potentials rest on energies at 0 K in r²SCAN+rVV10, by our DFT code, of the elements, the host and any competing phases, each relaxed within its symmetry and searched for lower magnetic states in small cells. Those phases were picked from lists of known and predicted crystals by earlier calculations and learned potentials' estimates, so one may have been missed. Unmeasured cells that seem to be only the host with a little of the guest weren't counted."], "on HSE06": ["Our DFT code then relaxed the perfect cell and three of the defect's structures in HSE06, on the same lattice but without dispersion forces. The perfect cell's atoms moved by up to 0.01 Å, which gained 0.01 eV, and the defect's structures were given the same moves beforehand. The valence-band top and the gap of 0.72 eV are HSE06's by our DFT code for the crystal's own cell, whose atoms were relaxed likewise, but on a k-mesh and with its symmetry kept. That hardly changed the gap.", "At each structure's end our DFT code searched for a lower electronic state, with the net spin free. The atoms were held in that search, so it can miss a state that is lower only once they have moved. For the states that count it found none more than 0.03 eV lower.", "With r²SCAN+rVV10, VASP also relaxed the states that are stable or nearly so in a larger supercell, of 100 atoms whose images lie 14.0 Å apart, and corrected them likewise. That changed their energies by −0.06 eV at +1, +0.02 eV at 0 and +0.01 eV at −1. In that cell they and the perfect crystal were last relaxed with four k-points in place of one, which by itself changed their energies by up to 0.11 eV, except that a state with a trapped or a widely spread carrier kept one, and takes that change from a state without it. One k-point had distorted the perfect crystal there, by 0.06 Å (root mean square), which the four undid. The first supercell keeps such a distortion, of 0.04 Å in r²SCAN+rVV10, so its structures are less sure. HSE06 wasn't run in that cell, and its energies at those charges are given the same changes. Any other charge takes the change of the nearest one that was repeated.", "As the Fermi level rises through the gap, the defect's charge goes from +1 to 0. (+1/0) is shallow: no deeper state of its electron was found, and a hydrogen-like model with a calculated band mass of 0.19 free-electron masses binds it by under 0.01 eV. No negative state was found to be stable in the gap (though the crossing (+1/−1) lies only 0.11 eV inside the conduction band).", "Counting from the valence-band top, the study from r²SCAN+rVV10's energies, in the same gap, has (+1/0) shallow, under 0.01 eV from the conduction-band bottom by a hydrogen-like model.", "At a charge of +1, it has 6 Ge at 2.92 to 3.40 Å, where Te had 6 Ge at 2.81 to 3.24 Å.", "At a charge of −1 it can rearrange, but the best such structure that was found misses being stable by 0.22 eV where it comes nearest: it has 5 Ge at 2.72 to 3.34 Å, where Te had 6 Ge at 2.81 to 3.24 Å (of which 1 Ge is now 3.60 Å away), and lies 0.6 Å off the site, and 2 Ge atoms have moved 0.7 to 0.9 Å towards the defect's site.", "The defect's own relaxation in HSE06 gained 0.01 eV at +1, 0.01 eV at 0 and 0.05 eV at −1.", "A shallow level's depth isn't the hybrid's own, since the model takes the mass and permittivity that the study in r²SCAN used."], "on DD-RSH-CAM": ["Our DFT code then relaxed the perfect cell and three of the defect's structures in DD-RSH-CAM, on the same lattice but without dispersion forces. The perfect cell's atoms moved by up to 0.01 Å, which gained 0.01 eV, and the defect's structures were given the same moves beforehand. The valence-band top and the gap of 0.54 eV are DD-RSH-CAM's by our DFT code for the crystal's own cell, whose atoms were relaxed likewise, but on a k-mesh and with its symmetry kept. That narrowed the gap by 0.01 eV. DD-RSH-CAM's share of exact exchange falls from 100% at short range to 3% at long range, which is the inverse of the crystal's electronic permittivity, and is half way between at 0.4 Å.", "At each structure's end our DFT code searched for a lower electronic state, with the net spin free. The atoms were held in that search, so it can miss a state that is lower only once they have moved. For the states that count it found none more than 0.03 eV lower.", "With r²SCAN+rVV10, VASP also relaxed the states that are stable or nearly so in a larger supercell, of 100 atoms whose images lie 14.0 Å apart, and corrected them likewise. That changed their energies by −0.06 eV at +1, +0.02 eV at 0 and +0.01 eV at −1. In that cell they and the perfect crystal were last relaxed with four k-points in place of one, which by itself changed their energies by up to 0.11 eV, except that a state with a trapped or a widely spread carrier kept one, and takes that change from a state without it. One k-point had distorted the perfect crystal there, by 0.06 Å (root mean square), which the four undid. The first supercell keeps such a distortion, of 0.04 Å in r²SCAN+rVV10, so its structures are less sure. DD-RSH-CAM wasn't run in that cell, and its energies at those charges are given the same changes. Any other charge takes the change of the nearest one that was repeated.", "As the Fermi level rises through the gap, the defect's charge goes from +1 to 0. (+1/0) is shallow: no deeper state of its electron was found, and a hydrogen-like model with a calculated band mass of 0.19 free-electron masses binds it by under 0.01 eV. No negative state was found to be stable in the gap (though the crossing (+1/−1) lies only 0.18 eV inside the conduction band).", "Counting from the valence-band top, the study from r²SCAN+rVV10's energies, in HSE06's gap of 0.7 eV, has (+1/0) shallow, under 0.01 eV from the conduction-band bottom by a hydrogen-like model.", "At a charge of +1, it has 6 Ge at 2.91 to 3.38 Å, where Te had 6 Ge at 2.82 to 3.22 Å.", "At a charge of −1 it can rearrange, but the best such structure that was found misses being stable by 0.36 eV where it comes nearest: it has 5 Ge at 2.73 to 3.32 Å, where Te had 6 Ge at 2.82 to 3.22 Å (of which 1 Ge is now 3.53 Å away), and lies 0.6 Å off the site, and one Ge atom has moved 0.9 Å towards the defect's site.", "The defect's own relaxation in DD-RSH-CAM gained 0.00 eV at +1, 0.00 eV at 0 and 0.01 eV at −1.", "A shallow level's depth isn't the hybrid's own, since the model takes the mass and permittivity that the study in r²SCAN used."]}, "run_times": ["HSE06 single point, with a search for lower states, in our DFT code (50 atoms): 167 s on 8 vCPUs (AMD EPYC).", "HSE06 relaxation, with a search for lower states, in our DFT code (50 atoms): 144 s on 8 vCPUs (AMD EPYC).", "HSE06 band edges of the host in our DFT code (2 atoms): 6 s on 16 vCPUs (AMD EPYC).", "HSE06 relaxation of the host's own cell in our DFT code (2 atoms): 12 s on 8 vCPUs (AMD EPYC).", "HSE06 band edges of the host in our DFT code (2 atoms): 37 s on 8 vCPUs (Intel Xeon).", "HSE06 relaxation, with a search for lower states, in our DFT code, 3 runs (50 atoms): 12 to 16 s each on one H200.", "DD-RSH-CAM single point, with a search for lower states, in our DFT code (50 atoms): 220 s on 8 vCPUs (AMD EPYC).", "DD-RSH-CAM relaxation, with a search for lower states, in our DFT code (50 atoms): 124 s on 8 vCPUs (AMD EPYC).", "DD-RSH-CAM band edges of the host in our DFT code (2 atoms): 9 s on 16 vCPUs (AMD EPYC).", "DD-RSH-CAM relaxation of the host's own cell in our DFT code (2 atoms): 9 s on 8 vCPUs (AMD EPYC).", "DD-RSH-CAM band edges of the host in our DFT code (2 atoms): 42 s on 8 vCPUs (Intel Xeon).", "DD-RSH-CAM relaxation, with a search for lower states, in our DFT code, 3 runs (50 atoms): 18 to 24 s each on one H200.", "HSE06 single point of a reference in our DFT code, 2 runs (3 to 4 atoms): 9 to 22 s each on 8 vCPUs (AMD EPYC).", "r²SCAN+rVV10 single point, with a search for lower states, in our DFT code, 2 runs (50 atoms): 36 to 101 s each on 8 vCPUs (AMD EPYC, Intel Xeon).", "r²SCAN+rVV10 single point of a reference in our DFT code, 2 runs (3 to 4 atoms): 4 to 9 s each on 8 vCPUs (AMD EPYC, Intel Xeon)."]}